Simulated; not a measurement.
{"material": "amorphous InGaZnO₄", "defect": "Sn in place of In", "method": "These results are calculated by density functional theory, in the hybrid HSE06 unless a key names another functional. The film is modelled by 6 periodic cells, with no surface, which were chosen from 8 for a low energy and a wide gap. First the learned potential PET-MAD-S 1.6 quenched them from the melt at about 60 K/ps, with springs to keep hot anions from pairing. r²SCAN then aged each by keeping whichever of over 100 local disturbances lowered it, and r²SCAN+rVV10 relaxed it to zero stress. Plain r²SCAN then relaxed its atoms once more. Each site is a random In atom of a cell. The film only relaxes about the defect, and isn't melted or annealed with it, so an impurity that was there during growth may be bonded otherwise. Our plane-wave PAW DFT code relaxed each charge at fixed volume and spin, first in r²SCAN (500 eV) from distorted starts and from the neighbouring charges' structures, and then in HSE06 (450 eV) from the best of those, at the k-point (¼, ¼, ¼), with Γ too for the band edges. Spin–orbit coupling and zero-point motion are left out. Charged cells have Kumagai and Oba's correction, and vertical levels that of Gake et al., both in our own code, with the film's dielectric constants from perturbation theory in r²SCAN, at Γ in one to three of its cells.", "known_error": "In our tests, mostly on vacancies, H and main-group guests in oxides and nitrides, a site's thermodynamic level in HSE06 moved by 0.05 eV in VASP at the same structures (root mean square), by 0.2 in a cell four times as large, and by 0.2 with 60% more starts, which moved a mean of six sites by 0.1. Most hardly moved, and a few by 1 eV or more. Those starts moved HSE06's vertical levels by 0.4 eV, and formation energies in both HSE06 and r²SCAN by 0.2, apart from two sites in Si₃N₄. Where we compared them, HSE06's gaps of such cells lay from about 1.5 eV under measured ones (SiO₂ and AlN) to about 1 over (Nb₂O₅), so whether a level near an edge is in a real film's gap isn't settled.", "check_against_measurements": "In HSE06, eleven vertical levels in amorphous oxides were 0.9 eV from measured absorption, photoemission and detrapping energies (root mean square), which misses our bar of 0.6, though an absorption also has the attraction that these leave out. The error in a change was 1.2 eV, against 2.1 for predicting none. HSE06's thermodynamic levels in two silicate glasses failed against redox potentials in melts: under 80% of pairs were in order, and changes were worse than predicting none. A melt compensates each charge and these cells don't, and the errors follow the defect's charge, by about 1 eV for each unit.", "definitions": "A level is the Fermi level at which two relaxed charges are equal in energy, whatever barrier lies between them. A vertical level keeps the atoms of its first charge, and has no attraction between electron and hole. Each method's edges are its own highest filled and lowest empty levels of the same cell with nothing added. They can be tail states, and they and the film's own traps can lie on the miscoordinated atoms that a fast quench leaves. U is the level at which a charge gains an electron less that at which it loses one. It is given only at sites where every carrier is on or beside the defect, and the spin on the Sn changes in both steps with no bond between anions made or broken, so its mean needn't be the difference of the mean levels. A carrier counts as spread if under about half of it lies in a sphere of 15 atoms' volume. So small a cell can't hold a shallow, hydrogen-like state. A state with no unpaired electron is spin-restricted. Each method has its own state of each charge, which is the lowest that it found, except that one with a spread carrier has to be 0.7 eV lower to count, and one with a carrier trapped elsewhere 0.5 eV. Charges that weren't tried can be lower, as the film itself can trap further carriers. A bond is any contact within 0.45 Å of the covalent radii's sum that no third atom bridges at over 80°. Formation energies have the Fermi level at the method's own valence edge, and exchange atoms with grey Sn and tetragonal In. They leave out what the glass itself gained, where undoing the defect shows a gain. If the Sn held all the change, its formal valence would be the charge plus 3. An atom's spin or share is that in its Voronoi cell.", "charges_tried": ["+1", "0", "−1"], "site": "3 of 6", "place_angstrom": [3.47, 1.12, 1.37], "bonds_of_the_In_that_was_there_in_r2scan": "O at 2.07, O at 2.11, O at 2.13, O at 2.22, O at 2.27 Å", "the_host_cells_atoms_by_number_of_bonds_in_r2scan": {"Ga": {"4": 9, "5": 6}, "In": {"5": 5, "6": 10}, "O": {"3": 24, "4": 36}, "Zn": {"4": 10, "5": 5}}, "structure_before_relaxing_made_from_the_r2scan_host": {"lattice_angstrom": [[11.193, -0.262, -0.136], [-0.263, 10.803, -0.078], [-0.131, -0.079, 10.673]], "positions_angstrom": {"Ga1": [0.13, 7.38, 0.63], "Ga2": [2.57, 9.74, 6.59], "Ga3": [3.86, 1.04, 4.49], "Ga4": [5.54, 6.13, 0.78], "Ga5": [6.96, 1.76, 7.5], "Ga6": [9.32, 9.32, 11.38], "Ga7": [7.17, 3.53, 2.09], "Ga8": [4.3, 9.15, 3.38], "Ga9": [9.48, 0.46, 6.67], "Ga10": [1.56, 3.1, 3.45], "Ga11": [9.74, 8.74, 3.86], "Ga12": [3.21, 8.13, 0.65], "Ga13": [6.94, 7.1, 3.56], "Ga14": [5.36, 2.3, 10.32], "Ga15": [8.97, 8.47, 6.85], "In16": [2.09, 1.77, 6.79], "In17": [7.76, 2.2, 4.61], "In18": [4.68, 3.79, 7.03], "In19": [1.55, 6.71, 3.29], "In20": [4.29, 6.9, 5.77], "In21": [10.52, 3.91, 1.05], "In22": [4.56, 4.21, 3.6], "In23": [0.8, 10.43, 9.0], "In24": [10.08, 5.67, 8.34], "In25": [7.38, 5.16, 6.05], "In26": [1.71, 4.87, 6.41], "In27": [4.36, 10.01, 8.98], "In28": [6.05, 9.75, 5.97], "In29": [10.47, 2.58, 8.89], "O30": [6.67, 5.79, 10.16], "O31": [5.87, 8.57, 9.52], "O32": [6.16, 5.68, 4.44], "O33": [0.9, 1.2, 2.87], "O34": [2.98, 0.22, 8.07], "O35": [9.38, 7.53, 10.98], "O36": [10.04, 7.03, 6.79], "O37": [8.85, 4.21, 4.88], "O38": [2.71, 8.86, 9.72], "O39": [5.22, -0.16, 4.45], "O40": [5.42, 5.82, 7.2], "O41": [2.51, 4.77, 2.8], "O42": [8.6, 4.72, 1.95], "O43": [3.66, 4.84, 5.39], "O44": [9.15, 9.92, 8.02], "O45": [8.77, 7.16, 3.83], "O46": [5.62, 4.69, 1.85], "O47": [3.22, 7.77, 4.12], "O48": [0.42, 6.83, 9.6], "O49": [-0.2, 3.56, 3.12], "O50": [3.35, 2.34, 3.22], "O51": [8.77, 1.85, 7.92], "O52": [-0.13, 6.12, 1.99], "O53": [9.45, 4.27, 9.84], "O54": [0.45, 5.91, 4.91], "O55": [8.03, 5.49, 7.95], "O56": [7.86, 10.2, 0.2], "O57": [9.86, 1.55, 5.19], "O58": [4.2, 8.91, 6.79], "O59": [9.37, 9.59, 5.44], "O60": [5.9, 2.95, 8.68], "O61": [3.92, 3.08, 0.32], "O62": [7.15, 2.77, 0.35], "O63": [11.04, 4.04, 7.35], "O64": [5.83, 8.32, 4.36], "O65": [7.58, 0.6, 5.98], "O66": [0.3, 1.29, 7.91], "O67": [6.65, 3.17, 6.26], "O68": [9.58, 9.92, 2.47], "O69": [3.78, 6.37, 0.36], "O70": [10.19, 1.86, 0.18], "O71": [6.25, 0.13, 8.1], "O72": [2.97, 10.47, 2.74], "O73": [1.63, 8.0, 1.54], "O74": [8.46, 1.89, 2.61], "O75": [1.28, 3.08, 5.32], "O76": [-0.26, 9.97, 10.75], "O77": [1.03, 9.05, 7.35], "O78": [1.89, 1.07, 10.51], "O79": [2.33, 6.77, 6.89], "O80": [4.07, 2.02, 6.03], "O81": [2.71, 3.54, 7.93], "O82": [0.37, 8.59, 4.12], "O83": [4.63, 8.82, 1.57], "O84": [7.16, 8.22, 7.02], "O85": [6.14, 2.79, 3.45], "O86": [6.78, 7.31, 1.72], "O87": [5.08, 0.62, 0.07], "O88": [1.14, 3.99, 0.0], "O89": [2.34, 0.1, 5.33], "Zn90": [9.83, 5.36, 3.58], "Zn91": [2.28, 2.82, 9.67], "Zn92": [7.39, 9.79, 8.87], "Zn93": [10.49, 3.36, 5.53], "Zn94": [0.44, 1.03, 1.0], "Zn95": [2.74, 4.76, 0.84], "Zn96": [8.29, 6.26, 0.84], "Zn97": [6.44, 6.92, 8.48], "Zn98": [6.34, 9.05, 0.74], "Zn99": [7.48, 4.16, 9.4], "Zn100": [1.2, 10.24, 3.52], "Zn101": [8.39, 1.27, 0.77], "Zn102": [10.22, 1.29, 3.25], "Zn103": [0.48, 7.66, 5.94], "Zn104": [1.86, 7.53, 8.55], "Sn105": [3.47, 1.12, 1.37]}}, "gap_in_hse06_ev": 2.7, "gap_in_r2scan_ev": 1.5, "levels": [{"charges": "+1/0", "above_valence_edge_in_hse06_ev": 3.52, "below_conduction_edge_in_hse06_ev": -0.82, "above_valence_edge_in_r2scan_ev": 2.47, "notes_on_hse06": ["Here it lies above the conduction edge, so charge 0 is at best metastable."]}, {"charges": "0/−1", "above_valence_edge_in_hse06_ev": 2.01, "below_conduction_edge_in_hse06_ev": 0.69, "above_valence_edge_in_r2scan_ev": 1.25, "notes_on_hse06": ["Here neither charge is the lowest anywhere in the gap."]}, {"charges": "+1/−1", "above_valence_edge_in_hse06_ev": 2.77, "below_conduction_edge_in_hse06_ev": -0.07, "above_valence_edge_in_r2scan_ev": 1.86, "notes_on_hse06": ["Here it lies above the conduction edge, so charge −1 is at best metastable."]}], "vertical_levels": [{"from_charge": "0", "to_charge": "+1", "above_valence_edge_in_hse06_ev": 0.81, "below_conduction_edge_in_hse06_ev": 1.89}, {"from_charge": "0", "to_charge": "−1", "above_valence_edge_in_hse06_ev": 2.94, "below_conduction_edge_in_hse06_ev": -0.24, "notes_on_hse06": ["Here it lies within the conduction band."]}, {"from_charge": "−1", "to_charge": "0", "above_valence_edge_in_hse06_ev": 1.06, "below_conduction_edge_in_hse06_ev": 1.64}], "u_by_charge_in_hse06_ev": {"0": -1.51}, "states_in_hse06": [{"charge": "+1", "unpaired_electrons": 0, "lowest_of_the_charges_tried_at_fermi_levels": "throughout the gap", "formation_energy_in_r2scan_ev": -0.88, "correction_included_in_hse06_ev": 0.15, "bonds_of_the_added_Sn": "O at 1.97, O at 1.98, O at 2.04, O at 2.10, O at 2.14 Å", "unpaired_electrons_tried_in_either_method": [0], "starts": {"HSE06": 1, "r²SCAN": 9}, "largest_force_ev_per_angstrom": 0.018, "relaxed_positions_of_atoms_that_moved_over_0.15_angstrom": {"Ga9": [9.25, 0.41, 6.54], "O59": [9.19, 9.56, 5.35], "O65": [7.43, 0.64, 5.93], "O66": [0.66, 1.52, 8.29], "O72": [2.93, 10.4, 2.53], "O78": [1.97, 1.0, 10.7]}}, {"charge": "0", "unpaired_electrons": 1, "carriers": "on or beside the defect", "formation_energy_in_r2scan_ev": 1.59, "bonds_of_the_added_Sn": "O at 2.02, O at 2.09, O at 2.13, O at 2.23, Zn at 2.82 Å", "atoms_with_most_spin": [{"atom": "Sn105", "spin": 0.37}, {"atom": "O61", "spin": 0.1, "from_the_added_atom_angstrom": 2.2, "bonds": "Ga at 1.86, Zn at 2.03, Zn at 2.15, Sn at 2.23 Å"}, {"atom": "O72", "spin": 0.1, "from_the_added_atom_angstrom": 2.0, "bonds": "Zn at 1.97, Ga at 2.00, Sn at 2.02 Å"}], "other_minima": [{"uncorrected_energy_over_this_in_hse06_ev": -0.36, "unpaired_electrons": 1, "carriers": "some spread over the cell"}], "unpaired_electrons_tried_in_either_method": [1], "starts": {"HSE06": 2, "r²SCAN": 12}, "largest_force_ev_per_angstrom": 0.02, "relaxed_positions_of_atoms_that_moved_over_0.15_angstrom": {"Ga9": [9.52, 0.46, 6.52], "In23": [0.28, 10.48, 8.7], "O57": [9.74, 1.57, 5.01], "O61": [3.78, 3.0, 0.3], "O66": [0.1, 1.16, 7.31], "O78": [1.0, 1.62, 9.67], "O87": [4.91, 0.64, 0.14], "O88": [1.2, 4.24, 0.19], "Zn91": [2.15, 3.18, 9.62], "Zn94": [0.55, 1.17, 0.81], "Zn95": [2.84, 4.81, 0.98], "Zn102": [10.18, 1.34, 3.1], "Sn105": [3.31, 1.13, 1.4]}}, {"charge": "−1", "unpaired_electrons": 0, "carriers": "on or beside the defect", "formation_energy_in_r2scan_ev": 2.84, "correction_included_in_hse06_ev": 0.09, "bonds_of_the_added_Sn": "O at 2.10, O at 2.16, O at 2.26, O at 2.48, Zn at 2.70 Å", "unpaired_electrons_tried_in_either_method": [0, 2], "starts": {"HSE06": 1, "r²SCAN": 29}, "largest_force_ev_per_angstrom": 0.036, "relaxed_positions_of_atoms_that_moved_over_0.15_angstrom": {"Ga9": [9.53, 0.45, 6.5], "In23": [0.25, 10.48, 8.69], "O38": [2.83, 8.77, 9.72], "O57": [9.71, 1.58, 5.01], "O61": [3.84, 3.14, 0.19], "O66": [0.1, 1.1, 7.24], "O70": [10.11, 1.91, 0.32], "O78": [0.94, 1.62, 9.61], "O88": [1.2, 4.23, 0.16], "Zn91": [2.18, 3.12, 9.62], "Zn94": [0.58, 1.16, 0.82], "Zn95": [2.85, 4.78, 0.95], "Zn102": [10.16, 1.36, 3.1], "Sn105": [3.23, 1.02, 1.31]}}]}